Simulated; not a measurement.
{"formula": "BaSrNb2O6", "space_group": "P4/mmm", "property": "orbital make-up of the electronic states", "method": {"name": "r²SCAN, with Löwdin's projections of the states", "program": "our DFT code", "known_error": "In our tests on 61 crystals, our DFT code and VASP agreed within 0.05 eV on a centre and 1 point on a share nine times in ten, but another choice of orbitals often changes a share by 10 to 60% of itself, and typically moves a centre by 0.1 eV, or by 0.3 for an early metal's d and 0.7 for a metal's p."}, "notes": ["Our DFT code projects the states on free atoms' orbitals, made orthogonal by Löwdin's method, and our own script averages over energy, so counts and shares are approximate.", "A shell's centre is the mean energy of the middle 80% of its filled states, over all its element's atoms, and its marks are the means around their 10% and 90% points. Its count includes its share of the bonds, so a formally empty shell has one too.", "What a shell has below the lowest energy that is counted, as in the 2s bands of N, O and F, is left out, so its count can be short.", "Energies are from the Fermi level, and states are counted down to −12 eV, or −17 for Ba 5p. A shell may have gaps between its marks, so its centre is a mean and needn't be a level. Weight in a distant band can pull a mark far out, and the centre too.", "Densities of states are of both spins, and are converged to about 5%, except beside narrow peaks and in dips. Those at the Fermi level are averaged over about 0.1 eV, so beside a steep edge they take in its tail.", "The rest of the states lies in shells that aren't named, such as most elements' outer s, or in no orbital, as between the atoms. Most metals' empty p shells aren't projected on, so their neighbours' counts and shares take in part of that weight.", "The empty d shells of Ba and Sr are projected on for the shares, and not for the counts.", "The d shells of Ba and Sr are wide enough to take in part of the neighbours' states, so their weight at the Fermi level can be too high.", "These states are calculated without spin–orbit coupling, which would split Ba 5p."], "values": {"filled_shells": {"Ba 5p": {"electrons_per_atom": 5.9, "centre_eV": -14.22, "lower_mark_eV": -14.4, "upper_mark_eV": -12.7}, "Nb 4d": {"electrons_per_atom": 3.0, "centre_eV": -5.36, "lower_mark_eV": -8.1, "upper_mark_eV": -0.3}, "O 2p": {"electrons_per_atom": 5.0, "centre_eV": -5.94, "lower_mark_eV": -7.8, "upper_mark_eV": -4.5}}, "states_at_the_fermi_level_per_eV_per_atom": 0.25, "mean_states_per_eV_per_atom_in_ranges_from_the_fermi_level": {"−1.5 to 0 eV": 0.13, "−0.3 to 0 eV": 0.23, "0 to 0.3 eV": 0.27, "0 to 1.5 eV": 0.46}, "shares_at_the_fermi_level_percent": {"Nb 4d": 81, "O 2p": 13, "Ba 5d": 2, "Sr 4d": 2, "the rest": 2}, "states_at_the_fermi_level_per_eV_per_atom_of_its_element": {"Ba 5d": 0.052, "Sr 4d": 0.043, "Nb 4d": 0.99, "O 2p": 0.055}}, "structure": {"cell": {"a": 4.07, "c": 8.127}, "sites": [["Ba", "1a", 0, 0, 0], ["Sr", "1b", 0, 0, 0.5], ["Nb", "2h", 0.5, 0.5, 0.2535], ["O", "1c", 0.5, 0.5, 0], ["O", "1d", 0.5, 0.5, 0.5], ["O", "4i", 0, 0.5, 0.2569]], "relaxed_in": "r²SCAN", "starting_structure": "a calculated one, made by putting other elements into a structure from the Materials Project or the Crystallography Open Database and relaxing it with the learned potential PET-OMat"}, "ground_state": {"method": "r²SCAN", "program": "our DFT code", "energy_above_hull_meV_per_atom": 1, "magnetic_order": "none"}, "notes_on_the_results": {"notes": ["Within 1.5 eV of the Fermi level the density of states, per eV and atom and averaged over about 0.1 eV, is highest (0.88) at +1.35 eV. Unaveraged, it is under 0.002, as in a gap or a very light band, from about −3.97 to −1.17 eV."]}, "run_times": {"this_property": ["Our DFT code, r²SCAN single point with density of states, 2 runs (10 atoms, 405 k-points, 2,048-point k-mesh for the density of states): 11 to 12 s each on 16 vCPUs (AMD EPYC).", "Of these, the runs added for the analysis of the shells (methods run: r²SCAN) used 2.9 vCPU-minutes.", "Of these, the runs added for the analysis of the Fermi level (methods run: r²SCAN) used 3.2 vCPU-minutes.", "A calculation may also rest on runs that weren't added for it."]}}